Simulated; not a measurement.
{"property": "charge levels of a point defect", "host": "α-quartz SiO₂", "formula": "SiO2", "space_group": "P3_221", "defect": "F on a site of O", "symbol": "F_O", "method": "The defects' values and the gaps are calculated by DFT, and not measured. The main ones are the hybrid HSE06's, with PBE0's and r²SCAN's beside them where those were obtained. The program is the DFT code, a plane-wave PAW code, at 420 eV, with one mean-value k-point in each supercell. In every functional the cell is held at r²SCAN's lattice, and the host's sites and the distances between them are r²SCAN's. At each charge r²SCAN relaxed many starts in the small cell (sites, bonds made or broken, spins and random moves), and the best of those in the main cell. HSE06 then relaxed the best few at the charges that might be stable, with further starts where a carrier might settle on one atom. PBE0, whose gap is wider, relaxed HSE06's lowest states again. Charged cells have Kumagai and Oba's correction (Phys. Rev. B 89, 195205), by our own code, with the static permittivity. Band edges are the perfect crystal's in the same functional, a hybrid's from a coarse mesh plus r²SCAN's change to a fine one, and they aren't shifted to the measured gap. As a check of the size, r²SCAN's lowest structures were relaxed again in the large cell. There is no spin–orbit coupling, dispersion term or vibrational energy. Each run's spin is collinear and fixed. Open shells with no net spin were tried only on dangling bonds in a covalent crystal, or where some moments had turned over by themselves. Holes on separate anions were mostly tried only with parallel spins, so their net spin is undecided.", "known_error": "Against 60 measured levels of pairs, most of them in Si and none a deep one in an oxide, this method's HSE06 missed by 0.09 eV on average and by at most 0.42, so close levels or spins may be in the wrong order, and 14 of the 60 came out metastable or at or beyond a band's edge. Against 18 measured binding energies HSE06 missed by 0.21 eV on average and by at most 0.74, nearly always binding too strongly. Other functionals' values weren't checked against measurements. Levels in wide-gap oxides and nitrides are probably less sure, since they move with the share of exact exchange. The large cell moved about 95% of r²SCAN's levels and bindings by 0.09 eV or less, though it tends to move a layered host's further. Searching 61 defects again, with three times the random moves, found a lower state in HSE06 for 5 of them, by 0.2 to 0.5 eV, and at 7 of 183 stable charges.", "definitions": "Each charge has the lowest sites, shape and spin that were found for it, so a level may join states on unlike sites. Levels are thermodynamic. Stable charges, structures and unlabelled values are HSE06's. A level at or just beyond an edge is of a localised state, and may lie inside the real gap, above all where HSE06's is too narrow. Another functional's values are for the same charges, from its own valence band, and may lie outside its own gap. They're left out where no such state was obtained in it, or its lowest isn't counted. A state isn't counted if a carrier has over 30% of its weight spread on the far half of the atoms, so shallow, hydrogen-like levels are missing, and such a donor or acceptor shows as charged across the gap. Nor is one in which the host breaks down at an extreme charge, by joining its anions with more holes than the parts bring or by further atoms leaving their sites, though most that have a milder charge's shape do count, as do most pairs with v_O at +2. Such states weren't searched in full. A state's energy is its cell's less the perfect cell's, with its electrons exchanged at the valence band's top and no reservoir for its atoms. Its nearest atoms are in Å from its middle. An atom's moment is the spin in its share of the cell, which can be a neighbour's dangling bond's. A small v is a vacancy.", "notes_with_values_in_HSE06_unless_they_name_another_method": [], "band_gap_eV": {"HSE06": 7.78, "PBE0": 8.55, "r2SCAN": 6.6}, "stable_charges_in_HSE06": [1, -1], "charge_transition_levels": [{"transition": "(+1/-1)", "above_valence_band_eV": {"HSE06": 5.18, "PBE0": 5.58, "r2SCAN": 4.31, "r2SCAN_in_the_large_cell": 4.31}, "below_conduction_band_in_HSE06_eV": 2.6}], "levels_of_metastable_charges_between": [{"transition": "(+1/0)", "above_valence_band_eV": {"HSE06": 5.45, "PBE0": 5.85, "r2SCAN": 4.51, "r2SCAN_in_the_large_cell": 4.53}, "below_conduction_band_in_HSE06_eV": 2.33}, {"transition": "(0/-1)", "above_valence_band_eV": {"HSE06": 4.91, "PBE0": 5.3, "r2SCAN": 4.1, "r2SCAN_in_the_large_cell": 4.08}, "below_conduction_band_in_HSE06_eV": 2.88}], "states": [{"method": "HSE06", "charge": 1, "stable_for_fermi_levels_eV": [0.0, 5.18], "net_spin_μB": 0, "structure": "One F lies on a 2-fold site of O, with 2 Si at 1.73 to 1.77 Å.", "energy_eV": {"HSE06": -243.153}, "of_which_Kumagai_Oba_correction_eV": 0.366, "nearest_atoms": ["F 0.00 0.00 0.00", "Si 0.52 -1.48 0.75", "Si -1.06 0.72 -1.21"], "next_state_found": {"method": "HSE06", "higher_by_eV": {"HSE06": 0.17}, "net_spin_μB": 0, "structure": "One Si lies between the sites, with 4 O at 1.58 to 1.83 Å. One F lies on a 2-fold site of O, with 1 Si at 1.58 Å. A 4-fold site of Si is empty, 1.39 Å from the Si and 1.69 Å from the F. Those two atoms are 3.07 Å apart."}}, {"method": "HSE06", "charge": 0, "stable_for_fermi_levels_eV": null, "net_spin_μB": 1, "structure": "One Si lies between the sites, with 3 O at 1.60 to 1.63 Å. One F lies on a 2-fold site of O, with 1 Si at 1.57 Å. A 4-fold site of Si is empty, 1.12 Å from the Si and 1.80 Å from the F. Those two atoms are 2.92 Å apart. Its largest moments, in μB, are 0.63 on Si.", "energy_eV": {"HSE06": -237.699}, "of_which_Kumagai_Oba_correction_eV": 0}, {"method": "HSE06", "charge": -1, "stable_for_fermi_levels_eV": [5.18, 7.78], "net_spin_μB": 0, "structure": "One F lies between the sites, with 1 Si at 1.70 Å. A 2-fold site of O is empty, 1.57 Å from the F. Of the host's other atoms, these have drawn together: Si–Si from 3.06 to 2.42 Å.", "energy_eV": {"HSE06": -232.793}, "of_which_Kumagai_Oba_correction_eV": 0.342, "nearest_atoms": ["F 0.33 0.71 -0.04", "Si -0.88 -0.18 -0.83", "Si 0.05 -1.99 0.48"], "next_state_found": {"method": "HSE06", "higher_by_eV": {"HSE06": 0.12}, "net_spin_μB": 0, "structure": "One F lies between the sites, with 1 Si at 1.70 Å. A 2-fold site of O is empty, 1.37 Å from the F. Of the host's other atoms, these have drawn together: Si–Si from 3.06 to 2.42 Å."}}, {"method": "HSE06", "charge": -2, "stable_for_fermi_levels_eV": null, "net_spin_μB": 1, "structure": "One F lies between the sites, with 1 Si at 1.70 Å. A 2-fold site of O is empty, 1.89 Å from the F. Of the host's other atoms, these have drawn together: Si–Si from 3.06 to 2.40 Å. Its largest moments, in μB, are 0.34 on Si and 0.29 on Si.", "energy_eV": {"HSE06": -223.836}, "of_which_Kumagai_Oba_correction_eV": 1.347}], "search": {"charges_tried": [-3, -2, -1, 0, 1], "r2SCAN_relaxations_in_the_small_cell": 334, "r2SCAN_relaxations_in_the_main_cell": 37, "HSE06_relaxations": 16}, "host_crystal": {"lattice": "relaxed in r²SCAN", "primitive_cell_Å": ["4.9208 0.0000 0.0000", "-2.4604 4.2615 0.0000", "0.0000 0.0000 5.4165"], "atoms_Å": ["Si 2.3079 0.0000 3.6110", "Si -1.1539 1.9987 1.8055", "Si 1.3064 2.2628 0.0000", "O -1.0889 3.1153 2.9720", "O 0.3069 1.7608 1.1665", "O 0.7820 3.6469 4.7775", "O 3.2424 0.6146 2.4444", "O 1.3715 1.1462 4.2499", "O 2.7673 2.5007 0.6389"], "static_permittivity_in_r2SCAN_xx_yy_zz": [4.4, 4.4, 4.6], "supercells": {"small": {"atoms": 72, "nearest_image_Å": 10.1}, "main": {"atoms": 144, "nearest_image_Å": 13, "matrix": [[-2, 1, 0], [-2, -3, 0], [2, 1, 2]], "k_point": [0.23, -0.23, -0.25]}, "large": {"atoms": 288, "nearest_image_Å": 16.9}}}, "run_times": ["search of many r²SCAN relaxations, four at a time, in the small cell, 5 runs (72 atoms): 786 to 1,228 s each on 16 vCPUs (AMD EPYC).", "r²SCAN relaxation, in the main cell, 38 runs: 29 to 176 s each on 8 vCPUs (AMD EPYC).", "HSE06 band edges, in the primitive cell (9 atoms): 14 s on 32 vCPUs (AMD EPYC).", "r²SCAN band edges, in the primitive cell, 2 runs (9 atoms): 5 to 16 s each on 32 vCPUs (AMD EPYC).", "HSE06 relaxation, in the main cell, 17 runs: 5 to 15 s each on one H100.", "r²SCAN relaxation, in the large cell: 27 s on 32 vCPUs (AMD EPYC).", "r²SCAN relaxation, in the large cell, 3 runs: 5 to 9 s each on one H100.", "PBE0 relaxation, in the main cell, 4 runs: 5 to 7 s each on one H100.", "PBE0 band edges, in the primitive cell (9 atoms): 12 s on 32 vCPUs (AMD EPYC)."]}